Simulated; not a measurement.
{"formula": "ErZnAsO", "space_group": "P4/nmm", "property": "dielectric response", "method": {"name": "r²SCAN perturbation theory, at 0 K", "program": "our DFT code", "known_error": "In our tests against measurements, in r²SCAN, electronic permittivities of main-group and closed-shell compounds were typically 4% too high (65 crystals), and static ones from 20 to 40 were 16% off (20, mostly measured at room temperature); in oxides with 4f in the core, three electronic ones were within 7% and four static ones under 30 were 1 to 22% off."}, "notes": ["The indices and the reflectance, at normal incidence, hold well below the gap and above the vibrations, and the polarisability is by Clausius and Mossotti's relation. A single permittivity is a mean over directions, and the single index and the reflectance follow from the mean electronic permittivity. The principal indices are listed lowest first, and the birefringence is their spread.", "Tensors have x along a and y in the plane of a and b, and a Born tensor is that of the atom at its site's listed position, with a row for each direction of the field.", "The listed frequencies are harmonic, at Γ and transverse, with each degenerate set given once. Stability away from Γ wasn't calculated.", "The remaining notes are on the crystal's structure and ground state.", "Er is calculated as trivalent, with its 4f electrons held in the core, so their moment and levels are left out. Its PAW file is pslibrary's, regenerated with an added f projector that was set by agreement with VASP.", "The gap in r²SCAN is typically 20 to 30% too narrow, by our tests."], "structure": {"origin_choice": 2, "cell": {"a": 3.901, "c": 8.821}, "sites": [["Er", "2c", 0.25, 0.25, 0.3799], ["Zn", "2a", 0.75, 0.25, 0], ["As", "2c", 0.25, 0.25, 0.817], ["O", "2b", 0.75, 0.25, 0.5]], "relaxed_in": "r²SCAN", "starting_structure": "a calculated one from the Materials Project"}, "values": {"static_permittivity": 25.7, "electronic_permittivity": 8.91, "ionic_permittivity": 16.8, "refractive_index": 2.98, "principal_refractive_indices": [2.688, 3.123, 3.123], "birefringence": 0.435, "reflectance_below_the_gap": 0.248, "electronic_polarisability_Å3_per_formula_unit": 11.6, "static_permittivity_tensor": [[29.8, 0, 0], [0, 29.8, 0], [0, 0, 17.7]], "electronic_permittivity_tensor": [[9.75, 0, 0], [0, 9.75, 0], [0, 0, 7.22]], "born_charges_e": [{"site": "Er", "mean": 4.7, "tensor": [[4.62, 0, 0], [0, 4.62, 0], [0, 0, 4.86]]}, {"site": "Zn", "mean": 1.55, "tensor": [[1.89, 0, 0], [0, 1.89, 0], [0, 0, 0.87]]}, {"site": "As", "mean": -2.89, "tensor": [[-3.36, 0, 0], [0, -3.36, 0], [0, 0, -1.95]]}, {"site": "O", "mean": -3.35, "tensor": [[-3.14, 0, 0], [0, -3.14, 0], [0, 0, -3.78]]}], "infrared_active_frequencies_cm-1": [44, 91, 152, 230, 365, 459], "permittivity_that_each_adds": [5.77, 1.75, 5.05, 0.72, 2.52, 1.03], "other_optical_frequencies_cm-1": [103, 121, 123, 170, 194, 202, 371, 526], "highest_polar_longitudinal_frequency_cm-1": 555}, "ground_state": {"method": "r²SCAN", "program": "our DFT code", "energy_above_hull_meV_per_atom": 0, "magnetic_order_without_4f_moments": "none"}, "notes_on_the_results": {"notes": ["Of the 16.8 that the ions add to the mean permittivity, 5.77 comes from the vibration at 44 cm⁻¹ (kinetic energy 41% Er, 34% Zn and 23% As), 5.05 from that at 152 cm⁻¹ (54% As and 45% Zn) and 2.52 from that at 365 cm⁻¹ (93% O). The polar vibrations' mean frequency, weighted by what each adds and taken over inverse squares, is 70 cm⁻¹.", "The lowest optical vibration's kinetic energy is 41% Er, 34% Zn and 23% As, and the highest one's 100% O.", "The structure's symmetry forbids piezoelectricity."]}, "run_times": {"this_property": ["Our DFT code, r²SCAN DFPT Γ-point phonons, permittivity and Born charges with their ground state (8 atoms, 100 k-points, 1,176-point k-mesh for the field's response in a reduced basis, 2,048-point k-mesh for the sum of the electric susceptibility): 1.8 min on 16 vCPUs (AMD EPYC)."]}}